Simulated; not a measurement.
{"formula": "Sn3SeS3", "space_group": "P2_1/m", "property": "Seebeck coefficient against doping and temperature", "of": {"carriers": "electrons"}, "method": {"name": "Boltzmann equation at a constant relaxation time, on HSE06's bands with spin–orbit coupling, as our own script fitted them to its levels and r²SCAN's", "program": "The DFT code and BoltzTraP2 26.3.1", "known_error": "In our tests on five undoped semimetals at 300 K, it had the wrong sign in two, and missed the measured coefficients by 8 to 79 μV/K, while it gave another, Fe₂VAl, a false gap of about 1 eV. In later tests with the DFT code on ScAs and WSi₂, whose bands overlap by over 1 eV, it had the right signs, and missed their small coefficients by up to 7 μV/K. In our tests on 16 doped crystals with gaps under 1 eV in r²SCAN, it missed 66 measured coefficients by 20 μV/K in the median, and nine in ten by under 70."}, "notes": ["BoltzTraP2 interpolated the bands from 313 k-points that symmetry leaves distinct, and misses further points near the edges by about 2 meV.", "Each mass is that of one parabolic band with as many electrons and the same conductivity or Seebeck coefficient. Those are of the electrons alone, and count the undoped crystal's own among them.", "The values without an axis are for grains of all orientations side by side. In so low a symmetry the axes are the conductivity's principal ones, which are found anew at each doping and temperature.", "While one sign of carrier conducts, the coefficient depends on how the relaxation time changes with energy, and not on its length. The second set of values has scattering in proportion to the density of states, which in doped crystals missed measurements by more, nearly always falling short, and sometimes had the wrong sign.", "Doping only moves the Fermi level in the static crystal's bands, which is crude at 10²¹ per cm³. Phonon drag and polarons are left out, and whether the crystal can be so doped or so heated isn't calculated."], "caution": "Some of these results are doubtful; see the notes after them.", "values": {"net_doping_per_cm3": [1e+18, 1e+19, 1e+20, 1e+21], "seebeck_coefficient_microvolt_per_K": {"300 K": [-289, -157, -89, -57], "600 K": [4, -193, -190, -94], "900 K": [13, -48, -228, -117]}, "seebeck_coefficient_with_scattering_by_density_of_states_microvolt_per_K": {"300 K": [-245, -84, 2, -42], "600 K": [-42, -120, -41, -36], "900 K": [51, 18, -66, -40]}, "seebeck_coefficient_by_axis_microvolt_per_K": {"best conducting": {"300 K": [-238, -171, -98, -55], "600 K": [160, -228, -198, -93], "900 K": [156, -72, -239, -120]}, "second": {"300 K": [-317, -124, -103, -57], "600 K": [-41, -79, -209, -93], "900 K": [-6, 123, -268, -115]}, "third": {"300 K": [-360, -188, -43, -65], "600 K": [-388, -295, -131, -95], "900 K": [-384, -364, -125, -111]}}, "conductivity_over_relaxation_time_1e18_per_ohm_m_s": {"300 K": [0.1, 0.81, 5.4, 34], "600 K": [0.57, 0.78, 4.6, 32], "900 K": [1.9, 1.9, 4.2, 30]}, "conductivity_over_relaxation_time_by_axis_1e18_per_ohm_m_s": {"best conducting": {"300 K": [0.14, 0.96, 7.6, 49], "600 K": [0.81, 0.99, 6.5, 47], "900 K": [2.5, 2.4, 6.0, 44]}, "second": {"300 K": [0.11, 0.91, 5.4, 40], "600 K": [0.66, 0.8, 4.8, 38], "900 K": [2.4, 2.2, 4.4, 35]}, "third": {"300 K": [0.057, 0.54, 3.0, 13], "600 K": [0.25, 0.56, 2.5, 13], "900 K": [0.81, 1.0, 2.4, 12]}}, "undoped_seebeck_coefficient_microvolt_per_K": {"300 K": 32, "600 K": 38, "900 K": 19}, "undoped_seebeck_coefficient_with_scattering_by_density_of_states_microvolt_per_K": {"300 K": -205, "600 K": -21, "900 K": 55}, "undoped_seebeck_coefficient_by_axis_microvolt_per_K": {"best conducting": {"300 K": 154, "600 K": 183, "900 K": 159}, "second": {"300 K": -30, "600 K": -4, "900 K": 2}, "third": {"300 K": -443, "600 K": -395, "900 K": -386}}, "undoped_conductivity_over_relaxation_time_1e18_per_ohm_m_s": {"300 K": 0.039, "600 K": 0.58, "900 K": 1.9}, "undoped_conductivity_over_relaxation_time_by_axis_1e18_per_ohm_m_s": {"best conducting": {"300 K": 0.067, "600 K": 0.86, "900 K": 2.6}, "second": {"300 K": 0.037, "600 K": 0.66, "900 K": 2.4}, "third": {"300 K": 0.012, "600 K": 0.22, "900 K": 0.79}}, "undoped_carriers_of_each_sign_per_cm3": {"300 K": 2e+17, "600 K": 4.2e+18, "900 K": 1.8e+19}, "fermi_level_above_the_conduction_band_bottom_eV": {"300 K": [-0.04, 0.03, 0.17, 0.33], "600 K": [-0.07, -0.02, 0.12, 0.32], "900 K": [-0.09, -0.07, 0.05, 0.3]}, "conductivity_mass_in_electron_masses": {"300 K": [0.29, 0.35, 0.53, 0.83], "600 K": [0.47, 0.48, 0.61, 0.87], "900 K": [0.65, 0.66, 0.72, 0.93]}, "seebeck_mass_in_electron_masses": {"300 K": [0.27, 0.3, 0.68, 1.9], "600 K": [0.54, 0.58, 0.96, 1.7], "900 K": [0.97, 0.99, 1.2, 1.5]}, "highest_power_factor_over_relaxation_time_1e10_W_per_m_K2_s": {"300 K": 14, "600 K": 32, "900 K": 44}, "doping_at_that_power_factor_per_cm3": {"300 K": 5e+20, "600 K": 6e+20, "900 K": 6e+20}, "seebeck_coefficient_at_that_power_factor_microvolt_per_K": {"300 K": -85, "600 K": -123, "900 K": -148}, "with_a_coefficient_of_at_least_100_microvolt_per_K": {"highest_power_factor_over_relaxation_time_1e10_W_per_m_K2_s": {"300 K": 2.7}, "doping_at_that_power_factor_per_cm3": {"300 K": 4e+19}, "seebeck_coefficient_at_that_power_factor_microvolt_per_K": {"300 K": -101}}, "gap_of_these_bands_eV": 0.2}, "structure": {"cell": {"a": 9.142, "b": 3.786, "c": 10.773, "beta": 101.72}, "sites": [["Sn", "2e", 0.0626, 0.25, 0.139], ["Sn", "2e", 0.6537, 0.25, 0.6153], ["Sn", "2e", 0.6344, 0.25, 0.1332], ["Se", "2e", 0.7164, 0.25, 0.8657], ["S", "2e", 0.1806, 0.25, 0.7977], ["S", "2e", 0.1585, 0.25, 0.3907], ["S", "2e", 0.5499, 0.25, 0.3775]], "relaxed_in": "r²SCAN+rVV10", "starting_structure": "a calculated one from the Alexandria database"}, "ground_state": {"method": "r²SCAN+rVV10", "program": "dft", "energy_above_hull_meV_per_atom": 84, "magnetic_order": "none"}, "notes_on_the_results": {"notes": ["The bands are r²SCAN's, corrected by a fit to HSE06's own levels at 50 k-points. Near the edges the fit misses a point that is left out of it by about 8 meV, on average.", "The bands have a gap of 0.20 eV, against an overlap of 0.01 eV in r²SCAN with spin–orbit coupling. HSE06 was made self-consistent on a thin k-mesh, which can widen a narrow gap by about 0.05 eV.", "Within 0.3 eV of their bottom, the conduction bands have minima at the zone-boundary point k = (0, 0, 0.5) (one valley), at the zone-boundary point k = (0, 0.5, 0.5) (one valley, shared by 2 bands, 0.23 eV higher) and at the zone-boundary point k = (0.5, 0.5, −0.5) (one valley, 0.25 eV higher). Here k is in the reciprocal axes of the conventional cell. Valleys with a barrier of under 15 meV between them count as one.", "If the real crystal has a gap, even HSE06 may leave it too narrow or closed, since the structure was relaxed without one, which can move the bonds that set it.", "The undoped crystal's own electrons and holes change the coefficient by 10 μV/K or more up to 10¹⁸ per cm³ at 300 K, up to 10¹⁹ at 600 K and up to 10²⁰ at 900 K, and the second set's often at heavier doping and lower temperature too. Those values, of which some even have their sign reversed, hang on the gap, and on giving electrons and holes the same relaxation time.", "The undoped values hang on the gap, and the coefficient above all on the assumption that electrons and holes have the same relaxation time. At 300 and 600 K the two sets disagree even in its sign, so the bands alone don't settle it.", "The highest power factor is sought among the dopings of 10¹⁷ to 10²¹ per cm³ that give the coefficient the carriers' own sign, and leave the Fermi level within 0.5 eV of the gap. At 300 K its coefficient is under 100 μV/K in size, so the carriers' own conduction of heat would leave a poor thermoelectric.", "The remaining notes are on the crystal's structure and ground state.", "The crystal's relaxation moved far from the starting structure.", "The ground state's bands, in r²SCAN+rVV10, touch or overlap only slightly, and that functional can close a real gap."]}, "run_times": {"this_property": ["r²SCAN single point, 2 runs (14 atoms): 12 s (30 k-points) and 29 s (100 k-points) on 4 vCPUs (Intel Xeon).", "r²SCAN single point (14 atoms, 240 k-points): 17 s on 16 vCPUs (Intel Xeon).", "r²SCAN single point with band energies, 3 runs (14 atoms, 120 k-points): from 12 s (bands at 21 k-points) to 24 s (bands at 196 k-points) on 16 vCPUs (Intel Xeon), summing to 51 s.", "r²SCAN+SOC single point with band energies, 10 runs (14 atoms, 140 k-points): from 19 s (bands at 4 k-points) to 1.9 min (bands at 69 k-points) on 16 vCPUs, summing to 8.3 min.", "Gaussian-process model of a hybrid's correction to the bands, 4 runs: 1 to 2 s each on 4 vCPUs (AMD EPYC), summing to 6 s.", "HSE06+SOC single point with band energies, 3 runs (14 atoms, 12 k-points, light settings): from 1.9 min (bands at 12 k-points) to 3.0 min (bands at 18 k-points) on 32 vCPUs (Intel Xeon), summing to 7.5 min.", "BoltzTraP2, band interpolation and Boltzmann transport (14 atoms, 5 bands, 313 irreducible k-points): 12 s on 4 vCPUs (AMD EPYC).", "BoltzTraP2, band interpolation and search for valleys (14 atoms, 5 bands, 313 irreducible k-points): 9 s on 4 vCPUs (AMD EPYC).", "Together these used 6.6 vCPU-hours."]}}